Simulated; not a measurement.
{"formula": "La2Fe2B2C", "space_group": "C2/m", "property": "magnetic ordering temperature, exchange couplings and magnons", "method": {"name": "r²SCAN linear response, with a classical Monte Carlo", "program": "The DFT code and UppASD 6.0.2"}, "notes": ["The spins are turned slightly, with all the electrons free to relax, and the energy is mapped on E = −Σ J e·e over pairs of unit vectors, so a positive J favours parallel spins.", "The Curie–Weiss temperature is much rougher than an ordering temperature, and can have the wrong sign where couplings compete.", "A coupling's neighbours are the number of such pairs that an atom of its first site has, on average.", "The remaining notes are on the crystal's structure and ground state.", "r²SCAN puts the magnetic metals Cr, Fe and Co too low in energy beside many of their compounds, so one that has been made can seem unstable, most of all where that element is among its competing phases.", "r²SCAN can give a metal moments that are too large, or that the real one lacks, and can choose the wrong order."], "caution": "Some of these results are doubtful; see the notes after them.", "values": {"neel_temperature_K": 127, "mean_field_temperature_K": 335, "curie_weiss_temperature_K": -231, "model_keeps_the_order": true, "magnon_bandwidth_meV": 272, "fastest_magnon_speed_km_per_s": 63, "slowest_magnon_speed_km_per_s": 19, "mean_spins_with_what_they_induce_μB": {"Fe": 0.91}, "chief_couplings": [{"pair": "Fe–Fe", "distance_Å": 2.67, "neighbours": 2, "spins": "parallel", "J_meV": -5.9}, {"pair": "Fe–Fe", "distance_Å": 3.61, "neighbours": 1, "spins": "opposed", "J_meV": -47.3}, {"pair": "Fe–Fe", "distance_Å": 3.68, "neighbours": 2, "spins": "parallel", "J_meV": 15.3}, {"pair": "Fe–Fe", "distance_Å": 5.15, "neighbours": 2, "spins": "opposed", "J_meV": -2.4}, {"pair": "Fe–Fe", "distance_Å": 5.49, "neighbours": 2, "spins": "opposed", "J_meV": -4.3}, {"pair": "Fe–Fe", "distance_Å": 5.53, "neighbours": 4, "spins": "opposed", "J_meV": -1.4}, {"pair": "Fe–Fe", "distance_Å": 7.35, "neighbours": 2, "spins": "parallel", "J_meV": -3.9}]}, "structure": {"cell": {"a": 10.43, "b": 3.676, "c": 6.809, "beta": 124.35}, "sites": [["La", "4i", 0.4401, 0, 0.6849], ["Fe", "4i", 0.1971, 0, 0.0802], ["B", "4i", 0.2131, 0, 0.7987], ["C", "2a", 0, 0, 0]], "relaxed_in": "r²SCAN", "starting_structure": "a calculated one from the Alexandria database"}, "ground_state": {"method": "r²SCAN", "program": "dft", "energy_above_hull_meV_per_atom": 106, "magnetic_order": "antiferromagnetic"}, "notes_on_the_results": {"notes": ["The state that began with all its spins parallel has lost its moments, and lies 23 meV per spin above this order in r²SCAN, which is far less than parallel spins do in the model. So its spins don't follow the model, and none of these values can be relied on.", "In this calculation it is a metal.", "All of one atom's couplings add up to: Fe +86.5 meV. In such a sum each counts as positive where it favours this order. The model fades them out between 12 and 24 Å, and each sum is of the faded ones, though the chief couplings are given whole. In the model, parallel spins lie 73 meV per spin above this order, with the structure held.", "In the model this order is stable against every small turn, so no spiral, canting or other order lies lower.", "Moments this small change their size as they turn, which the model leaves out, so the temperatures may be wrong by a factor of two or more. Couplings that oppose this order cancel 33% of those that favour it. The Monte Carlo's figure is sensitive to errors in that share.", "The magnons are from linear spin-wave theory without anisotropy. The higher magnons would be broadened by the electrons' spin flips. The model holds these small moments at a fixed size, so its magnons may be far off.", "The response is on a k-mesh of 540 points, with a smearing of 0.1 eV.", "A metal's distant couplings converge slowly. In our test on 142 metals of up to 16 atoms, by the force theorem, a k-mesh 1.5 times as fine, with the couplings faded out by 36 Å, changed the mean-field temperature by a median 1%. It changed those stiffnesses and magnon speeds that we would give as values by a median 3%, and one in ten by over 14%, and it reversed the order's stability against small turns in 9 of the metals."]}, "run_times": {"this_property": ["r²SCAN single point (14 atoms, 80 k-points, spin-polarised, light settings): 20 s on 4 vCPUs (AMD EPYC).", "r²SCAN single point with exchange couplings (14 atoms, 540 k-points, spin-polarised): 17 min on 16 vCPUs (Intel Xeon).", "UppASD, classical Heisenberg Monte Carlo temperature scan with the model's ground state and spin waves (4 spins and 2,160 couplings per cell, supercells of some thousands of spins): 7.2 min on 2 vCPUs (AMD EPYC).", "Together these used 4.8 vCPU-hours."]}}